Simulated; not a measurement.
{"formula": "LaMg3Si2", "space_group": "C2/m", "property": "orbital make-up of the electronic states", "method": {"name": "r²SCAN, with Löwdin's projections of the states", "program": "our DFT code", "known_error": "In our tests on 61 crystals, our DFT code and VASP agreed within 0.05 eV on a centre and 1 point on a share nine times in ten, but another choice of orbitals often changes a share by 10 to 60% of itself, and typically moves a centre by 0.1 eV, or by 0.3 for an early metal's d and 0.7 for a metal's p."}, "notes": ["Our DFT code projects the states on free atoms' orbitals, made orthogonal by Löwdin's method, and our own script averages over energy, so counts and shares are approximate.", "A shell's centre is the mean energy of the middle 80% of its filled states, over all its element's atoms, and its marks are the means around their 10% and 90% points. Its count includes its share of the bonds, so a formally empty shell has one too.", "Energies are from the Fermi level, and states are counted down to −12 eV, or −17 for La 5d and Si 3p. A shell may have gaps between its marks, so its centre is a mean and needn't be a level. Weight in a distant band can pull a mark far out, and the centre too.", "Densities of states are of both spins, and are converged to about 5%, except beside narrow peaks and in dips. Those at the Fermi level are averaged over about 0.1 eV, so beside a steep edge they take in its tail.", "The rest of the states lies in shells that aren't named, such as most elements' outer s, or in no orbital, as between the atoms. Most metals' empty p shells aren't projected on, so their neighbours' counts and shares take in part of that weight.", "The d shell of La is wide enough to take in part of the neighbours' states, so its weight in the filled states and at the Fermi level can be too high.", "The f shell of La is empty in the free atom, so its count is mixed in from other states, and its weight in the filled states and at the Fermi level depends much on the projection."], "values": {"filled_shells": {"La 5d": {"electrons_per_atom": 2.4, "centre_eV": -2.37, "lower_mark_eV": -6.5, "upper_mark_eV": -0.5}, "La 4f": {"electrons_per_atom": 0.2, "centre_eV": -1.52, "lower_mark_eV": -4.0, "upper_mark_eV": -0.4}, "Si 3p": {"electrons_per_atom": 3.9, "centre_eV": -2.53, "lower_mark_eV": -4.6, "upper_mark_eV": -1.0}}, "states_at_the_fermi_level_per_eV_per_atom": 0.26, "mean_states_per_eV_per_atom_in_ranges_from_the_fermi_level": {"−1.5 to 0 eV": 0.33, "−0.3 to 0 eV": 0.22, "0 to 0.3 eV": 0.28, "0 to 1.5 eV": 0.55}, "shares_at_the_fermi_level_percent": {"La 5d": 46, "Si 3p": 18, "La 4f": 4, "the rest": 32}, "states_at_the_fermi_level_per_eV_per_atom_of_its_element": {"La 5d": 0.72, "La 4f": 0.068, "Si 3p": 0.14}}, "structure": {"cell": {"a": 17.764, "b": 4.291, "c": 10.671, "beta": 104.08}, "sites": [["La", "2a", 0, 0, 0], ["La", "4i", 0.1525, 0, 0.701], ["Mg", "2d", 0, 0.5, 0.5], ["Mg", "4i", 0.0418, 0, 0.3462], ["Mg", "4i", 0.213, 0, 0.3982], ["Mg", "4i", 0.3231, 0, 0.0231], ["Mg", "4i", 0.3778, 0, 0.7837], ["Si", "4i", 0.1992, 0, 0.1412], ["Si", "4i", 0.357, 0, 0.5253], ["Si", "4i", 0.4614, 0, 0.2045]], "relaxed_in": "r²SCAN", "starting_structure": "a calculated one from the Alexandria database"}, "ground_state": {"method": "r²SCAN", "program": "our DFT code", "energy_above_hull_meV_per_atom": 47, "magnetic_order": "none"}, "notes_on_the_results": {"notes": ["Within 1.5 eV of the Fermi level the density of states, per eV and atom and averaged over about 0.1 eV, is highest (1.25) at the upper end of that range. Within 1.5 eV of the Fermi level it is lowest (0.10) at −0.35 eV."]}, "run_times": {"this_property": ["Our DFT code, r²SCAN single point with density of states (18 atoms, 324 k-points, 1,792-point k-mesh for the density of states): 2.0 min on 16 vCPUs (AMD EPYC)."]}}